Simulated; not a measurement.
{"film": "amorphous InGaZnO₄ of low density (5.53 g/cm³)", "defect": "an oxygen vacancy", "method": "Plane-wave PAW DFT in VASP 6.6.1, with the potentials In_d, Ga_d_GW, Zn, O and H, at 450 eV, in a periodic amorphous cell of about 72 metal atoms, made self-consistent at the one k-point (¼, ¼, ¼). Each run begins with a rough one in PBEsol, which in a charged cell gives a BRMIX warning, as it starts from neutral atoms. Every run is a single point at a structure that r²SCAN relaxed in our DFT code, in a cell that a learned potential had quenched. A defect's structure is a minimum from a search about one site. It needn't be the lowest there, nor its charge the stable one. The cell has one defect for about 100 O, and a uniform background cancels any charge. Its O are matched to the perfect film's by the least movement, which also names any vacant site, and a distance from the defect is from the nearest of that site and its H. r²SCAN and LAK are meta-GGAs, and HSE06 is a screened hybrid. A quadrupole coupling, as NMR sees it, is C_Q = eQV_zz/h, where V_zz is the largest principal value in size of the electric field gradient at the nucleus, with the atoms at rest and no spin. η is that tensor's asymmetry, from 0 to 1, and near 1 the sign of C_Q means little. Q is 2.85783 for ²H, −25.58 for ¹⁷O, 772 for ¹¹⁵In, 107 for ⁷¹Ga and 122 for ⁶⁷Zn, in mb (Pyykkö, Mol. Phys. 116, 1328, 2018), the last good to 8%. The cores are frozen, so their polarisation is left out. The atoms described are any H, any hydroxyl's O, the nearest metal to any H on metal and, where electrons are trapped, the nearby metal or pair of metals whose spheres gain most s electrons in r²SCAN. Beside an H, those must also match the metals that hold the electrons in our DFT code. If that leaves no O or no metal, the most changed one is added, which is that within 4 Å whose 1s level the defect moves most, up or down. In, Ga and Zn count as bonded to O within 2.65, 2.35 and 2.5 Å, and to H within 2.45, 2.2 and 2.25, and H to O within 1.3.", "film's_making": "The film is modelled by 8 cubic, periodic and stoichiometric cells of 168 atoms, with no surface and no hydrogen of their own. A learned potential cooled each from a melt, at 10 K/ps from 1,900 to 700 K, in a swollen box that it then released, which left it less dense, with wider voids. r²SCAN relaxed the cells to zero pressure, though a cube keeps a shear stress of about 1 GPa, and aged them: it put a vacancy (neutral, and +2) or a proton at each O, or a hydride beside each metal atom, relaxed, undid that and relaxed again, and kept any form that was over 0.04 eV lower with no O–O or metal–metal bond. A wider search can still find lower ones. A sputtered or ALD film isn't made so, and its structure may differ.", "known_errors": "Against PySCF's r²SCAN with all electrons in 11 small molecules, the gradients at In, Ga and Zn were on average 10 to 12% too small with the usual potentials, and 2 to 4% with semicore ones, which free the next s and p shells. With either they were about 4% too small at O, and 3% too large at H. In four cells of amorphous InGaZnO₄, semicore potentials raised In's by 10%, Ga's by 9% and Zn's by 4%. No value here is corrected for that. In five defects' cells with the usual potentials, a cutoff of 600 eV or four k-points moved an element's in r²SCAN by under 1% on average. No larger cell was tried, and no second code has repeated a film.", "lab_check": "Against seven measured couplings of Zn, Ga and O in crystalline oxides and hydroxides, r²SCAN's median miss was 20%, which misses our bar of 15%, LAK's 20% and HSE06's 18%. r²SCAN's were 20 to 26% too small at three Ga, 43% at the one Zn, and up to 17% too large at three O. With semicore potentials, which we tried afterwards, its median miss was 18%. We found none at In or H, or in a film.", "series": "Quadrupole couplings: oxygen vacancies in amorphous InGaZnO₄ of low density (5.53 g/cm³)", "cell": {"name": "cell 6, site 78", "atoms_with_no_defect": "In24 Ga24 Zn24 O96", "side_Å": 13.27, "film's_density_g/cm³": 5.53}, "charge": "0", "metals_about_the_vacant_site_in_the_perfect_film": "In2Ga2", "atoms_within_4_Å_of_the_defect_or_described_below,_by_their_numbers_in_this_cell,_xyz_in_Å": "the vacant site: 0.00 0.00 0.00; Ga 27: -1.71 -0.39 0.05; In 20: 0.60 -1.81 0.15; Ga 31: 1.51 1.25 1.41; O 151: -2.02 1.52 0.07; O 91: 1.52 -1.02 -1.76; In 14: 1.29 1.01 -2.04; O 125: 1.90 -0.61 1.74; O 159: 2.06 1.80 -0.21; O 114: -0.10 1.65 2.32; O 154: -0.29 -2.08 2.33; O 85: -2.77 -0.86 -1.44; O 156: -2.78 -1.02 1.45; O 120: -0.17 2.43 -2.25; Ga 38: -1.34 2.92 -0.98; O 158: -0.43 -3.59 -0.17; Ga 30: 1.02 -1.29 3.30; In 1: -1.82 2.81 1.81; O 113: 2.44 -3.08 -0.29", "about_this_form": ["In r²SCAN this form's highest filled level lies 0.3 to 0.7 eV under the conduction edge. "], "nuclei": [{"nucleus": "¹⁷O of atom 159", "is": "the most changed O within 4 Å", "neighbours_(and_how_many_O_each_metal_has)": "Ga at 1.80 Å (4 O), In at 2.13 Å (5 O), In at 2.20 Å (5 O)", "from_the_defect_Å": 2.74, "in_the_perfect_film": "Ga at 1.83 Å (5 O), In at 2.12 Å (6 O), In at 2.13 Å (5 O)", "moved_from_there_Å": 0.08, "in_the_perfect_film_in_r²SCAN": {"C_Q_MHz": -4.46, "η": 0.97}, "C_Q_MHz": {"r²SCAN": 5.46, "LAK": 5.0, "HSE06": 5.75}, "η": {"r²SCAN": 0.87, "LAK": 0.92, "HSE06": 0.86}}, {"nucleus": "⁷¹Ga of atom 27", "is": "a metal with a share of the trapped electrons", "neighbours": "O at 1.87, 1.90 and 1.93 Å; nearest metal In at 2.72 Å", "from_the_defect_Å": 1.76, "in_the_perfect_film": "O at 1.82, 1.86, 1.88 and 1.88 Å; nearest metal In at 3.15 Å", "moved_from_there_Å": 0.32, "s_electrons_gained_in_r²SCAN": 0.1, "in_the_perfect_film_in_r²SCAN": {"C_Q_MHz": -15.4, "η": 0.57}, "C_Q_MHz": {"r²SCAN": -12.2, "LAK": -13.8, "HSE06": -13.3}, "η": {"r²SCAN": 0.72, "LAK": 0.65, "HSE06": 0.7}}, {"nucleus": "¹¹⁵In of atom 20", "is": "a metal with a share of the trapped electrons", "neighbours": "O at 2.08, 2.26, 2.28, 2.37 and 2.38 Å; nearest metal Ga at 2.72 Å", "from_the_defect_Å": 1.91, "in_the_perfect_film": "O at 2.05, 2.17, 2.18, 2.21, 2.23 and 2.46 Å; nearest metal Zn at 3.11 Å", "moved_from_there_Å": 0.35, "s_electrons_gained_in_r²SCAN": 0.09, "in_the_perfect_film_in_r²SCAN": {"C_Q_MHz": 171, "η": 0.76}, "C_Q_MHz": {"r²SCAN": 182, "LAK": 186, "HSE06": 196}, "η": {"r²SCAN": 0.82, "LAK": 0.89, "HSE06": 0.91}}], "other_atoms_within_4_Å": {"columns": "the atom (and its neighbours), its distance from the defect in Å, C_Q in MHz in the perfect film in r²SCAN, the same here in r²SCAN, LAK and HSE06, and η here in r²SCAN", "rows": ["Ga 31 (4 O, was 5 O) 2.42 -16.5 -20.2 -20.4 -21.2 0.30", "O 151 (InGa2) 2.53 3.97 4.34 4.12 4.56 0.53", "O 91 (In4) 2.54 1.13 -1.77 -1.67 -1.94 0.65", "In 14 (5 O, was 6 O) 2.61 215 187 -186 -197 0.99", "O 125 (InGa2Zn) 2.65 2.68 2.89 2.81 2.97 0.89", "O 114 (InGa2) 2.85 5.37 5.58 5.18 5.79 0.48", "O 154 (InGa2, was InGa2Zn) 3.14 4.48 4.74 4.47 4.95 0.36", "O 85 (InGa2) 3.24 6.25 6.07 5.53 6.33 0.22", "O 156 (Ga2Zn) 3.30 4.93 4.53 4.02 4.76 0.58", "O 120 (InGaZn) 3.32 5.24 5.33 4.90 5.56 0.43", "Ga 38 (4 O) 3.36 -20.4 -19.2 -19.1 -20.0 0.26", "O 158 (In2Zn) 3.62 4.91 5.37 4.88 5.67 0.17", "Ga 30 (4 O) 3.69 17.8 20.3 20.3 20.9 0.87", "In 1 (5 O) 3.81 -227 -223 -220 -238 0.56", "O 113 (In2Ga) 3.94 4.88 5.17 4.85 5.41 0.35"]}, "run_times": ["r²SCAN ground state, with core levels and field gradients, in VASP, 2 runs (167 to 168 atoms): 806 to 847 s each on 16 vCPUs (Intel Xeon).", "LAK ground state, with core levels and field gradients, in VASP (167 atoms): 769 s on 16 vCPUs (Intel Xeon).", "HSE06 ground state, with core levels and field gradients, in VASP (167 atoms): 3,199 s on 16 vCPUs (AMD EPYC)."]}